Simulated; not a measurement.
{"formula": "ZrFeRh4Zn2", "space_group": "P4/mmm", "property": "relaxed structure and formation energy", "method": {"name": "r²SCAN", "program": "dft", "known_error": "On magnetic metals in our tests, it missed measured formation enthalpies by 0.08 eV per atom and volumes by 2% on average. Its competing phases and elements may have used any of our builds. Put on one zero, their energies agreed within 0.13 meV per atom in nine of ten, but about one magnetic run in fifty ended in another state."}, "notes": ["A learned potential took the relaxation's first steps, and DFT finished it. No distortion of lower symmetry was looked for, except any that an order of spins or orbitals brings, so the crystal may be unstable against one.", "The hull is built from a list of measured and predicted phases of these elements, in the same method. Most of those were relaxed by a learned potential and then loosely by DFT, which in a few left the potential's cell as it was.", "In our tests the cohesive energies of 22 transition metals missed by 0.4 eV per atom on average, and a compound carries its elements' errors in proportion.", "The states at the Fermi level are averaged over about 0.1 eV.", "A label such as Zn1 counts that element's sites, in the structure's order.", "Our list of phases has no other structure of this formula, so none was compared.", "r²SCAN puts the magnetic metals Cr, Fe and Co too low in energy beside many of their compounds, so one that has been made can seem unstable, most of all where that element is among its competing phases. In our tests, the formation energies of CoSb, Co₂P, Zr₂Co, HfCo₂, FeGe, FeSi and Cr₃Si lay about 0.1 to 0.2 eV per atom above measured ones, but those of Pt's alloys with Cr or Fe (CrPt₃, FePt, FePt₃ and Fe₃Pt) lay about as far below.", "r²SCAN can give a metal moments that are too large, or that the real one lacks, and can choose the wrong order."], "structure": {"cell": {"a": 4.308, "c": 6.153}, "sites": [["Zr", "1a", 0, 0, 0], ["Fe", "1d", 0.5, 0.5, 0.5], ["Rh", "4i", 0, 0.5, 0.2635], ["Zn", "1b", 0, 0, 0.5], ["Zn", "1c", 0.5, 0.5, 0]], "relaxed_in": "r²SCAN", "before_relaxation": {"source": "a calculated one from the Open Quantum Materials Database", "space_group": "P4/mmm", "cell": {"a": 4.36, "c": 6.113}, "sites": [["Zr", "1a", 0, 0, 0], ["Fe", "1d", 0.5, 0.5, 0.5], ["Rh", "4i", 0, 0.5, 0.2683], ["Zn", "1b", 0, 0, 0.5], ["Zn", "1c", 0.5, 0.5, 0]]}}, "values": {"formation_energy_eV_per_atom": -0.627, "energy_above_hull_meV_per_atom": 0, "cohesive_energy_eV_per_atom": 5.01, "band_gap_eV": 0.0, "states_at_fermi_level_per_eV_per_atom": 0.17, "unenhanced_sommerfeld_coefficient_mJ_per_K2_per_mol_of_atoms": 0.39, "density_g_per_cm3": 10.03, "volume_Å3_per_atom": 14.27, "magnetic_order": "ferromagnetic", "kind_of_order_is_decided_in_this_method": true, "net_moment_μB_per_formula_unit": 4.32, "dimensions_of_bonding": 3, "is_polar": false, "nearest_neighbours_Å": {"Fe–Rh": 2.6, "Rh–Zn": 2.6, "Zr–Rh": 2.7}, "neighbours": {"Zr": "8 Rh at 2.70 Å and 6 Zn (4 at 3.05 and 2 at 3.08 Å)", "Fe": "8 Rh at 2.60 Å and 6 Zn (4 at 3.05 and 2 at 3.08 Å)", "Rh": "2 Fe at 2.60 Å, 4 Zn (2 at 2.60 and 2 at 2.70 Å), 2 Zr at 2.70 Å and 5 Rh (1 at 2.91 and 4 at 3.05 Å)", "Zn1": "8 Rh at 2.60 Å, 4 Fe at 3.05 Å and 2 Zr at 3.08 Å", "Zn2": "8 Rh at 2.70 Å, 4 Zr at 3.05 Å and 2 Fe at 3.08 Å"}, "lowest_mixture_of_other_formulas": [{"formula": "FeRh2Zn", "space_group": "Fm-3m", "share_of_atoms": 0.5, "formation_energy_eV_per_atom": -0.398, "structure_is_from": "the Materials Project"}, {"formula": "ZrRh2Zn", "space_group": "Fm-3m", "share_of_atoms": 0.5, "formation_energy_eV_per_atom": -0.848, "structure_is_from": "the Materials Project"}], "energy_above_that_mixture_meV_per_atom": -4}, "notes_on_the_results": {"notes": ["The formation energy is relative to ω-Zr (lower in r²SCAN than its usual form), ferromagnetic bcc Fe, fcc Rh and hcp Zn.", "Its electrons could fill whole bands, but these overlap the next by at least 1.46 eV."]}, "run_times": {"relaxation_and_ground_state": ["The learned potential PET-OMat, first guess at the structure, which DFT may not use (8 atoms): 8 s on 4 vCPUs (Intel Xeon).", "r²SCAN single point, 11 runs: from 8 s (8 atoms, 72 k-points, spin-polarised) to 25 s (8 atoms, 768 k-points, spin-polarised) on 4 vCPUs (AMD EPYC), summing to 2.9 min.", "r²SCAN single point, 4 runs (spin-polarised): from 10 s (16 atoms, 250 k-points, light settings) to 18 s (32 atoms, 98 k-points, light settings) on 16 vCPUs (AMD EPYC), summing to 58 s.", "r²SCAN relaxation (8 atoms, 360 k-points, spin-polarised, 6 steps): 13 s on 16 vCPUs (AMD EPYC).", "r²SCAN single point with band energies (8 atoms, 768 k-points, bands at 186 k-points, spin-polarised): 12 s on 16 vCPUs (AMD EPYC).", "Together these used 34 vCPU-minutes."]}}